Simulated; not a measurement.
{"formula": "LaIrSn2", "space_group": "Cmcm", "property": "plasma frequency and Fermi velocity", "method": {"name": "r²SCAN", "program": "The DFT code and BoltzTraP2 26.3.1", "known_error": "In our tests on 28 metals, its plasma frequencies missed the measured ones by 13% in the median and were mostly too high, most of all in the magnets Fe and FeSn, at 1.7 and 2.6 times the measured."}, "notes": ["BoltzTraP2 interpolated the bands from 509 irreducible k-points. The sums over the Fermi surface are at 300 K, without spin–orbit coupling. The plasma frequency is Drude's, unscreened. All electrons are taken to have one mean free path λ, which isn't calculated. Correlations that make electrons heavier are left out."], "structure": {"cell": {"a": 4.454, "b": 11.447, "c": 7.471}, "sites": [["La", "4c", 0, 0.0686, 0.25], ["Ir", "4c", 0, 0.7989, 0.25], ["Sn", "8f", 0, 0.3495, 0.0452]], "relaxed_in": "r²SCAN", "starting_structure": "a calculated one from the Open Quantum Materials Database"}, "values": {"plasma_frequency_eV": 3.64, "rms_fermi_velocity_1e5_m_per_s": 6.28, "resistivity_times_mean_free_path_1e-16_ohm_m2": 23.8, "lowest_plasma_frequency_eV": 3.48, "highest_plasma_frequency_eV": 3.84, "resistivity_times_mean_free_path_along_best_axis_1e-16_ohm_m2": 21.7, "resistivity_times_mean_free_path_along_worst_axis_1e-16_ohm_m2": 28.8}, "ground_state": {"method": "r²SCAN", "program": "dft", "energy_above_hull_meV_per_atom": 34, "magnetic_order": "none"}, "notes_on_the_results": {"notes": ["The plasma frequency is 3.84 eV along a, 3.59 along c and 3.48 along b, with a root mean square of 3.64. On their own k-mesh, these sums have 0.31 states per eV and atom at the Fermi level.", "The resistivity times λ is 21.7 × 10⁻¹⁶ Ω m² along c, 22.2 along a and 28.8 along b, with a harmonic mean of 23.8.", "The remaining notes are on the crystal's structure and ground state.", "The crystal lies 34 meV per atom above another structure of this formula, one built by analogy with a form of LaRhSn₂, in space group Cmcm too but with its atoms arranged differently."]}, "run_times": {"this_property": ["r²SCAN single point with band energies (8 atoms, 240 k-points, bands at 83 k-points): 44 s on 4 vCPUs (Intel Xeon).", "r²SCAN single point with band energies, 4 runs (8 atoms, 240 k-points): from 7 s (bands at 201 k-points) to 30 s (bands at 509 k-points) on 16 vCPUs, summing to 54 s.", "BoltzTraP2, band interpolation and Boltzmann transport, 3 runs (8 atoms, 5 bands): from 4 s (83 irreducible k-points) to 5 s (509 irreducible k-points) on 4 vCPUs (AMD EPYC), summing to 14 s.", "Together these used 18 vCPU-minutes."]}}